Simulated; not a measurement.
{"formula": "ReI3", "space_group": "P2_1/m", "property": "point defect", "of": {"defect": "I vacancy", "site": ["I", "4f", 0.1535, 0.5907, 0.9832]}, "method": {"name": "HSE06 supercell at one k-point, with the atoms held where r²SCAN+rVV10 left them after a search in PBEsol, and corrected for its size", "program": "VASP 6.6.1, with our DFT code for the band gap and the permittivities, and pydefect 0.10.1 for the correction", "known_error": "Seven anion vacancies' levels were 0.5 eV from measured ones on average."}, "caution": "The crystal's structure or ground state is in some doubt; see the notes after the results.", "structure": {"cell": {"a": 8.826, "b": 11.366, "c": 9.31, "beta": 109.68}, "sites": [["Re", "2e", 0.1743, 0.25, 0.364], ["Re", "4f", 0.1697, 0.1411, 0.1385], ["I", "2e", 0.1546, 0.25, 0.8694], ["I", "2e", 0.4613, 0.25, 0.5634], ["I", "2e", 0.8909, 0.25, 0.3932], ["I", "4f", 0.1535, 0.5907, 0.9832], ["I", "4f", 0.1719, 0.0082, 0.3868], ["I", "4f", 0.4758, 0.0899, 0.1947]], "relaxed_in": "r²SCAN+rVV10", "starting_structure": "a calculated one from the Materials Project"}, "values": {"host_band_gap_eV": 1.33, "stable_charges": [1, 0], "transition_levels": [{"charges": "+1/0", "above_valence_band_eV": 0.57, "below_conduction_band_eV": 0.76}]}, "ground_state": {"method": "r²SCAN+rVV10", "program": "our DFT code", "energy_above_hull_meV_per_atom": 0, "magnetic_order": "none"}, "notes_on_the_results": {"notes": ["Charges from +3 to −1 were calculated, in a supercell of 48 atoms whose images lie 10.5 Å apart. There, at one mean-value k-point, away from Γ, VASP relaxed 16 defect structures with PBEsol, and then, with r²SCAN+rVV10, the best at each charge that the defect held. A relaxation stops, often at its first step in the second functional, once it is predicted to gain under 4 meV more in the first or 8 meV in the second, and that gain is counted. One that runs out of steps may have up to 50 meV left. The size correction (after Kumagai and Oba) uses a static permittivity of 6.1 to 7.9 by axis. Of three sites it is on the one that is lowest at a charge of +1, by 0.22 and 0.66 eV in PBEsol. Its other charges were started only there, and on another site its levels may differ. Of the six sites that I has, only three were calculated.", "VASP then ran HSE06 on three of the defect's structures and on the perfect cell, with the atoms held. Those are the states that were stable in r²SCAN or might become so, and the hybrid hasn't tested any other charge. The valence-band top is the perfect cell's highest level, moved by r²SCAN's step from its k-point to the true top, and the gap of 1.3 eV is HSE06's by our DFT code. These values leave out spin–orbit coupling, which narrows the ground state's gap by 0.05 eV.", "As the Fermi level rises through the gap, the defect's charge goes from +1 to 0. (+1/0) lies 0.57 eV above the valence-band top and 0.76 eV below the conduction-band bottom. No negative state was found to be stable in the gap.", "Counting from the valence-band top, the study from r²SCAN+rVV10's energies, in the same gap, has (+1/0) at 0.71 eV.", "At a charge of +1, its 2 nearest Re (at first 2.75 to 2.99 Å away) move about 0.15 Å outwards. At a charge of 0, with one unpaired electron and 61% of the atoms' spin on one Re, its 2 nearest Re (at first 2.75 to 2.99 Å away) move about 0.15 Å outwards.", "The remaining notes are on the crystal's structure and ground state.", "At its size, the gap in r²SCAN+rVV10 is typically 20 to 40% too narrow, by our tests, and can be under half the real one."]}, "run_times": {"this_property": ["Our DFT code, r²SCAN single point (24 atoms, 12 k-points): 35 s on 4 vCPUs (AMD EPYC).", "Our DFT code, r²SCAN single point (24 atoms, 48 k-points): 25 s on 16 vCPUs (AMD EPYC).", "Our DFT code, r²SCAN single point with band energies, 3 runs (24 atoms): from 20 s (24 k-points, bands at 4 k-points) to 80 s (36 k-points, bands at 71 k-points) on 16 vCPUs (AMD EPYC), summing to 2.1 min.", "Our DFT code, HSE06 single point with band energies (24 atoms, 8 k-points, bands at 3 k-points): 5.8 min on 32 vCPUs (AMD EPYC).", "Our DFT code, HSE06 single point (24 atoms, 8 k-points): 5.7 min on 32 vCPUs (AMD EPYC).", "Our DFT code, r²SCAN DFPT Γ-point phonons, permittivity and Born charges with their ground state (24 atoms, 36 k-points, further k-points of its own for the field's response): 5.8 min on 16 vCPUs (AMD EPYC).", "pydefect, finite-size charge corrections, 17 runs: 2 to 4 s each on 4 vCPUs (AMD EPYC), summing to 45 s.", "Its runs, timed or not, include those on the perfect crystal, and the semilocal search for the defect's structures."]}}